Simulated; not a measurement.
{"formula": "Mg7Au2Sn", "space_group": "I4/mmm", "property": "Bader charges", "method": {"name": "r²SCAN, with Bader's analysis of the density", "program": "our DFT code", "known_error": "In our tests on over 100 crystals, our DFT code's and VASP's mean charges of an element differed by 0.01 e in the median, and by about 0.3 e at most, in perchlorates, where our DFT code's match a calculation with all the electrons."}, "notes": ["Sites are numbered by element in the order of the structure's list, and are given only where an element's atoms differ by 0.05 e or more.", "A Bader charge is not an oxidation state: in a salt it's usually smaller, and in an alloy it also counts how the atoms share the space.", "Our own script averages the atoms' charges, and gives any maximum of the density on a bond between two like atoms of a non-metal or metalloid to those atoms.", "Electrons between the atoms, as in an electride, count as an atom's unless the density has a maximum there.", "The values leave out spin–orbit coupling."], "values": {"mean_charges_e": {"Mg": 1.46, "Au": -3.58, "Sn": -3.08}, "charges_of_unlike_sites_e": {"Mg1": 1.37, "Mg2": 1.51, "Mg3": 1.46}, "mean_basin_volumes_Å3": {"Mg": 7.9, "Au": 53.5, "Sn": 54.7}}, "structure": {"cell": {"a": 4.562, "c": 20.881}, "sites": [["Mg", "2a", 0, 0, 0], ["Mg", "4d", 0, 0.5, 0.25], ["Mg", "8g", 0, 0.5, 0.1022], ["Au", "4e", 0, 0, 0.1709], ["Sn", "2b", 0, 0, 0.5]], "relaxed_in": "r²SCAN", "starting_structure": "a calculated one from the Alexandria database"}, "ground_state": {"method": "r²SCAN", "program": "our DFT code", "energy_above_hull_meV_per_atom": 40, "magnetic_order": "none"}, "run_times": {"this_property": ["Our DFT code, r²SCAN single point with Bader charges (10 atoms, 512 k-points): 28 s on 4 vCPUs (AMD EPYC)."]}}